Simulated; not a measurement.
{"formula": "FeGe", "space_group": "P2_13", "property": "magnetic ordering temperature, exchange couplings and magnons", "method": {"name": "r²SCAN linear response, with a classical Monte Carlo", "program": "The DFT code and UppASD 6.0.2"}, "notes": ["The spins are turned slightly, with all the electrons free to relax, and the energy is mapped on E = −Σ J e·e over pairs of unit vectors, so a positive J favours parallel spins.", "The response is on a k-mesh of 864 points, with 92 empty bands and a smearing of 0.1 eV.", "The model leaves out anisotropy, which can hold a collinear order against a small gain.", "The Curie–Weiss temperature is much rougher than an ordering temperature, and can have the wrong sign where couplings compete.", "A coupling's neighbours are the number of such pairs that an atom of its first site has, on average.", "The remaining notes are on the crystal's structure and ground state.", "A real form can lie above another if it is made at high pressure or temperature. DFT can also misrank two forms, as r²SCAN puts rutile above anatase, and hcp Co above bcc.", "r²SCAN puts the magnetic metals Cr, Fe and Co too low in energy beside many of their compounds, so one that has been made can seem unstable, most of all where that element is among its competing phases.", "r²SCAN can give a metal moments that are too large, or that the real one lacks, and can choose the wrong order."], "caution": "Some of these results are doubtful; see the notes after them.", "values": {"neel_temperature_K": null, "mean_field_temperature_K": null, "curie_weiss_temperature_K": 450, "model_keeps_the_order": false, "magnon_bandwidth_meV": null, "mean_spins_with_what_they_induce_μB": {"Fe": 2.0}, "chief_couplings": [{"pair": "Fe–Fe", "distance_Å": 2.9, "neighbours": 2, "spins": "parallel", "J_meV": 82.7}, {"pair": "Fe–Fe", "distance_Å": 2.9, "neighbours": 4, "spins": "opposed", "J_meV": -6.1}, {"pair": "Fe–Fe", "distance_Å": 4.31, "neighbours": 2, "spins": "parallel", "J_meV": -18.6}, {"pair": "Fe–Fe", "distance_Å": 4.31, "neighbours": 2, "spins": "opposed", "J_meV": -10.3}, {"pair": "Fe–Fe", "distance_Å": 4.31, "neighbours": 2, "spins": "opposed", "J_meV": -5.1}, {"pair": "Fe–Fe", "distance_Å": 4.52, "neighbours": 4, "spins": "half opposed", "J_meV": -15.4}, {"pair": "Fe–Fe", "distance_Å": 4.52, "neighbours": 2, "spins": "opposed", "J_meV": -10.8}, {"pair": "Fe–Fe", "distance_Å": 4.72, "neighbours": 2, "spins": "parallel", "J_meV": 12.6}, {"pair": "Fe–Fe", "distance_Å": 4.72, "neighbours": 4, "spins": "parallel", "J_meV": 8.5}, {"pair": "Fe–Fe", "distance_Å": 5.54, "neighbours": 4, "spins": "opposed", "J_meV": 4.3}, {"pair": "Fe–Fe", "distance_Å": 5.54, "neighbours": 2, "spins": "parallel", "J_meV": 0.2}, {"pair": "Fe–Fe", "distance_Å": 6.54, "neighbours": 2, "spins": "opposed", "J_meV": 5.1}, {"pair": "Fe–Fe", "distance_Å": 6.54, "neighbours": 2, "spins": "opposed", "J_meV": 3.7}, {"pair": "Fe–Fe", "distance_Å": 6.54, "neighbours": 2, "spins": "parallel", "J_meV": 1.3}, {"pair": "Fe–Fe", "distance_Å": 6.68, "neighbours": 2, "spins": "parallel", "J_meV": 3.6}, {"pair": "Fe–Fe", "distance_Å": 6.68, "neighbours": 6, "spins": "parallel", "J_meV": 2.2}, {"pair": "Fe–Fe", "distance_Å": 6.68, "neighbours": 4, "spins": "parallel", "J_meV": 0.6}]}, "measured": ["The measured magnetic order is ferromagnetic, twisted into a long helix of about 700 Å, at 5 K, by small-angle neutron scattering, on a polycrystal (Siegfried et al., arXiv:1609.08358, 2016).", "The measured Curie temperature is 278 K, where helical order sets in, from the heat capacity, on single crystals (Wilhelm et al., arXiv:1610.00862, 2016).", "A real order can be non-collinear, or repeat over a longer distance than any of the few arrangements that are calculated.", "Measured on FeGe (CoSn type (B35), P6/mmm): Curie-Weiss temperature 220 K."], "structure": {"cell": {"a": 4.723}, "sites": [["Fe", "4a", 0.1146, 0.1146, 0.1146], ["Ge", "4a", 0.4074, 0.4074, 0.4074]], "relaxed_in": "r²SCAN", "starting_structure": "a measured one from the Crystallography Open Database"}, "ground_state": {"method": "r²SCAN", "program": "dft", "energy_above_hull_meV_per_atom": 164, "magnetic_order": "antiferromagnetic"}, "notes_on_the_results": {"notes": ["With all its spins parallel, the crystal lies 16 meV per spin above this order in r²SCAN, which is far more than in the model. So its spins don't follow the model, and none of these values can be relied on.", "In this calculation it is a metal.", "All of one atom's couplings add up to: Fe +243 meV. In such a sum each counts as positive where it favours this order. The model fades them out between 7 and 14 Å, and each sum is of the faded ones, though the chief couplings are given whole. Pairs that the crystal's symmetry relates have different couplings in this order, which no Heisenberg model would give. The order also strains the cell, so the pairs' lengths differ from those listed by up to 0.19 Å. The couplings are therefore averaged for all but the magnons, and then add up to: Fe +82.1 meV. In the model, parallel spins lie 17 meV per spin below this order, with the structure held.", "Cooled in UppASD, the model ends in a spiral or canted state, 22 meV per spin below this order. That gain is 35.0% of the cooled state's energy. In that state the Fe–Fe pairs at 2.90 Å that are opposed in this order have a mean cosine of −0.12, and the Fe–Fe pairs at 4.52 Å that are parallel in this order have a mean cosine of −0.20.", "In a classical Monte Carlo (UppASD) the cooled state orders at 220 K, against 489 K in mean field. Since that state isn't the collinear order that was calculated, neither of its temperatures is given as a value. Couplings from small turns may not hold so far from the calculated order, so they suggest only that turning some spins would lower it.", "The remaining notes are on the crystal's structure and ground state.", "Another structure of this formula, one from the Materials Project in space group P6/mmm, lies 105 meV per atom below the crystal.", "In its magnetic order, a distortion strains the crystal by up to 1.7% and shifts atoms by up to 0.09 Å, which is averaged out in the structure that is given."]}, "run_times": {"this_property": ["r²SCAN single point (8 atoms, 128 k-points, spin-polarised, light settings): 23 s on 4 vCPUs (AMD EPYC).", "r²SCAN single point with exchange couplings (8 atoms, 864 k-points, spin-polarised): 42 min on 16 vCPUs (AMD EPYC).", "UppASD, classical Heisenberg Monte Carlo temperature scan with the model's ground state (4 spins and 864 couplings per cell, supercells of some thousands of spins): 67 s on 16 vCPUs (AMD EPYC).", "Together these used 11 vCPU-hours."]}}